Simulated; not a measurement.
{"formula": "WCo2B4", "space_group": "Immm", "property": "electric field gradients and quadrupole couplings", "method": {"name": "r²SCAN", "program": "dft", "known_error": "In our tests on 74 crystals, 83 quadrupole couplings of various elements lay typically 10% from the measured ones, and within 25% four times in five, though small ones can be far off."}, "notes": ["The gradients are for atoms at rest. Vzz is the tensor's principal value of largest size. A coupling is the size of eQVzz/h, for the isotope's tabulated quadrupole moment Q (Stone, IAEA, INDC(NDS)-0833, 2021). A site's number counts its element's sites in the structure's order.", "Spin–orbit coupling is left out, which can move the gradients at and beside W. In our tests it moved some heavy elements' by next to nothing, and Bi's in Bi₂Se₃ by over half.", "We haven't compared a gradient at W with measurement, so the known error doesn't cover it.", "The remaining notes are on the crystal's structure and ground state.", "r²SCAN puts the magnetic metals Cr, Fe and Co too low in energy beside many of their compounds, so one that has been made can seem unstable, most of all where that element is among its competing phases."], "caution": "Some of these results are doubtful; see the notes after them.", "structure": {"cell": {"a": 3.011, "b": 3.057, "c": 12.358}, "sites": [["W", "2a", 0, 0, 0], ["Co", "4j", 0.5, 0, 0.1854], ["B", "4i", 0, 0, 0.4251], ["B", "4j", 0.5, 0, 0.3478]], "relaxed_in": "r²SCAN", "starting_structure": "a calculated one, made by putting other elements into a structure from the Materials Project or the Crystallography Open Database and relaxing it with the learned potential PET-OMat"}, "values": {"sites": {"W": {"Vzz_1e21_V_per_m2": 7.6, "asymmetry": 0.46}, "Co": {"Vzz_1e21_V_per_m2": 2.03, "asymmetry": 0.44, "isotope": "59Co", "quadrupole_coupling_size_MHz": 20.7, "highest_NQR_line_MHz": 4.34}, "B1": {"Vzz_1e21_V_per_m2": 0.21, "asymmetry": 0.73, "Vzz_axis": "along c (towards a neighbouring B)", "isotope": "11B", "quadrupole_coupling_size_MHz": 0.205, "highest_NQR_line_MHz": 0.111}, "B2": {"Vzz_1e21_V_per_m2": 0.24, "asymmetry": 0.19, "Vzz_axis": "along b", "isotope": "11B", "quadrupole_coupling_size_MHz": 0.24, "highest_NQR_line_MHz": 0.121}}}, "ground_state": {"method": "r²SCAN", "program": "dft", "energy_above_hull_meV_per_atom": 36, "magnetic_order": "none"}, "notes_on_the_results": {"notes": ["By Löwdin's projections, B1's p orbital along the axis of Vzz holds 0.86 electrons, and the two across it 0.92 each on average; B2's p orbital along the axis of Vzz holds 0.90 electrons, and the two across it 0.89 each on average. These counts move charge from anions to cations, so they compare only between sites with like neighbours, and to about 0.03 electron. In our tests an imbalance of under 0.2 electron followed the gradient poorly.", "At W and Co, a coarser mesh of k-points may change the gradient by up to a quarter, or by 0.04 × 10²¹ V/m² where it is small."]}, "run_times": {"this_property": ["r²SCAN single point with electric field gradients, 2 runs (7 atoms): 7 s (3,087 k-points) and 12 s (6,561 k-points) on 16 vCPUs (AMD EPYC).", "r²SCAN single point (7 atoms, 1,600 k-points): 17 s on 4 vCPUs (AMD EPYC).", "Together these used 6.2 vCPU-minutes."]}}